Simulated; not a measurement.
{"formula": "Ba2ZnGe2O7", "space_group": "P-42_1m", "property": "phonon spectrum", "method": {"name": "harmonic phonons by finite displacements in r²SCAN", "program": "The DFT code for the forces and phonopy 4.13 for the interpolation, with our own scripts for the force constants and sums", "known_error": "In our tests of r²SCAN on insulators without moments, the highest optical frequency at Γ, without any longitudinal shift, was typically 1.3% from the measured one (91 crystals) and the entropy at 298 K 1.2% (62), with nine in ten within about 6 and 4%, but one soft polar mode was 30% too low."}, "notes": ["The force constants are from frozen waves at 6 distinct wavevectors, on a superlattice that is at least 11 Å across.", "The LO–TO splitting is from Born charges and ε∞ found by perturbation theory with r²SCAN.", "The optical frequencies at Γ are without the shift of the longitudinal modes.", "The sums over the modes are given whether or not the crystal survives to each temperature, and leave out anharmonicity and thermal expansion.", "An instability between the calculated wavevectors could be missed, as could a weak one to a uniform strain.", "The Debye temperature is that of a Debye spectrum with the same mean frequency, and can lie far from the usual one, which rests on the sound waves.", "The dispersion's lines are in the reciprocal axes of the conventional cell, and run from Γ up to the wave that doubles the primitive cell. A point with * is interpolated, which is least sure for the lowest branches, and can make a real mode imaginary. At ζ = 0 the longitudinal modes have their shift for that direction.", "The remaining notes are on the crystal's structure and ground state.", "The gap in r²SCAN is typically 20 to 30% too narrow, by our tests."], "values": {"has_imaginary_modes": false, "highest_frequency_cm-1": 847, "optical_frequencies_at_gamma_cm-1": [54, 67, 67, 89, 91, 92, 92, 103, 103, 106, 112, 112, 115, 125, 126, 131, 148, 150, 153, 153, 161, 161, 168, 179, 179, 206, 211, 211, 211, 227, 232, 242, 252, 252, 269, 269, 278, 298, 302, 307, 307, 360, 369, 399, 399, 400, 412, 412, 431, 443, 451, 466, 466, 485, 500, 690, 690, 694, 694, 706, 755, 761, 761, 763, 765, 769, 778, 838, 838], "highest_longitudinal_frequency_at_gamma_cm-1": 847, "frequencies_at_zone_boundary_cm-1": {"X": [48, 48, 50, 50, 75, 75, 82, 82, 88, 88, 99, 99, 111, 111, 118, 118, 122, 122, 142, 142, 149, 149, 163, 163, 169, 169, 179, 179, 192, 192, 217, 217, 224, 224, 251, 251, 260, 260, 265, 265, 309, 309, 334, 334, 385, 385, 392, 392, 403, 403, 427, 427, 454, 454, 462, 462, 494, 494, 692, 692, 701, 701, 752, 752, 757, 757, 766, 766, 776, 776, 842, 842], "M": [57, 57, 65, 65, 70, 70, 72, 72, 93, 93, 94, 94, 109, 109, 119, 119, 125, 125, 150, 150, 151, 151, 156, 156, 167, 167, 175, 175, 183, 183, 217, 217, 225, 225, 247, 247, 262, 262, 282, 282, 308, 308, 319, 319, 386, 386, 397, 397, 410, 410, 413, 413, 458, 458, 464, 464, 493, 493, 693, 693, 702, 702, 752, 752, 754, 754, 769, 769, 776, 776, 841, 841], "Z": [58, 58, 58, 66, 66, 75, 78, 81, 81, 92, 92, 94, 108, 113, 115, 116, 116, 124, 124, 130, 130, 136, 160, 160, 164, 180, 180, 180, 203, 206, 207, 212, 212, 231, 249, 249, 268, 281, 291, 291, 294, 304, 309, 309, 369, 369, 369, 369, 379, 414, 414, 433, 434, 463, 474, 474, 508, 524, 690, 690, 694, 694, 712, 755, 758, 761, 770, 770, 783, 820, 834, 834], "R": [59, 59, 70, 70, 72, 72, 84, 84, 90, 90, 98, 98, 103, 103, 104, 104, 124, 124, 128, 128, 144, 144, 161, 161, 167, 167, 175, 175, 190, 190, 206, 206, 224, 224, 255, 255, 267, 267, 285, 285, 308, 308, 324, 324, 352, 352, 382, 382, 392, 392, 426, 426, 446, 446, 474, 474, 515, 515, 691, 691, 704, 704, 731, 731, 757, 757, 775, 775, 798, 798, 834, 834], "A": [64, 64, 68, 68, 70, 70, 80, 80, 90, 90, 94, 94, 104, 104, 112, 112, 119, 119, 150, 150, 152, 152, 152, 152, 157, 157, 176, 176, 186, 186, 207, 207, 217, 217, 250, 250, 277, 277, 282, 282, 310, 310, 319, 319, 363, 363, 375, 375, 410, 410, 412, 412, 446, 446, 473, 473, 516, 516, 693, 693, 705, 705, 744, 744, 745, 745, 779, 779, 792, 792, 835, 835]}, "dispersion_cm-1": {"(ζ, 0, 0)": {"ζ = 0": [0, 0, 0, 54, 67, 67, 89, 91, 92, 95, 103, 106, 109, 112, 113, 115, 125, 126, 131, 148, 150, 153, 153, 161, 165, 168, 179, 186, 206, 211, 211, 220, 227, 232, 242, 252, 253, 269, 271, 278, 298, 302, 307, 360, 369, 380, 399, 400, 401, 412, 426, 431, 443, 451, 466, 467, 485, 500, 690, 693, 694, 706, 749, 755, 761, 763, 763, 765, 769, 778, 838, 847], "ζ = 1/4*": [26, 28, 46, 58, 64, 71, 82, 86, 92, 92, 102, 106, 108, 108, 116, 116, 123, 130, 134, 147, 147, 155, 157, 158, 166, 169, 178, 183, 198, 209, 210, 215, 224, 232, 246, 252, 255, 264, 268, 272, 303, 307, 317, 350, 373, 386, 396, 397, 401, 408, 426, 429, 447, 454, 463, 465, 488, 498, 691, 693, 696, 704, 750, 754, 759, 759, 766, 766, 772, 778, 839, 846], "ζ = 1/2": [48, 48, 50, 50, 75, 75, 82, 82, 88, 88, 99, 99, 111, 111, 118, 118, 122, 122, 142, 142, 149, 149, 163, 163, 169, 169, 179, 179, 192, 192, 217, 217, 224, 224, 251, 251, 260, 260, 265, 265, 309, 309, 334, 334, 385, 385, 392, 392, 403, 403, 427, 427, 454, 454, 462, 462, 494, 494, 692, 692, 701, 701, 752, 752, 757, 757, 766, 766, 776, 776, 842, 842]}, "(ζ, ζ, 0)": {"ζ = 0": [0, 0, 0, 54, 67, 67, 89, 91, 92, 95, 103, 106, 109, 112, 113, 115, 125, 126, 131, 148, 150, 153, 153, 161, 165, 168, 179, 186, 206, 211, 211, 220, 227, 232, 242, 252, 253, 269, 271, 278, 298, 302, 307, 360, 369, 380, 399, 400, 401, 412, 426, 431, 443, 451, 466, 467, 485, 500, 690, 693, 694, 706, 749, 755, 761, 763, 763, 765, 769, 778, 838, 847], "ζ = 1/4*": [34, 37, 60, 63, 67, 70, 78, 83, 89, 92, 95, 103, 105, 113, 117, 118, 123, 132, 138, 142, 151, 153, 157, 160, 162, 171, 174, 185, 186, 207, 215, 215, 225, 228, 250, 253, 254, 261, 268, 280, 305, 310, 314, 341, 378, 387, 397, 399, 400, 411, 417, 427, 450, 458, 463, 465, 490, 497, 690, 694, 697, 705, 750, 754, 757, 758, 766, 768, 773, 777, 839, 844], "ζ = 1/2": [57, 57, 65, 65, 70, 70, 72, 72, 93, 93, 94, 94, 109, 109, 119, 119, 125, 125, 150, 150, 151, 151, 156, 156, 167, 167, 175, 175, 183, 183, 217, 217, 225, 225, 247, 247, 262, 262, 282, 282, 308, 308, 319, 319, 386, 386, 397, 397, 410, 410, 413, 413, 458, 458, 464, 464, 493, 493, 693, 693, 702, 702, 752, 752, 754, 754, 769, 769, 776, 776, 841, 841]}, "(0, 0, ζ)": {"ζ = 0": [0, 0, 0, 54, 67, 67, 89, 91, 92, 92, 103, 103, 106, 112, 112, 115, 126, 131, 135, 148, 150, 153, 153, 161, 161, 179, 179, 205, 206, 211, 211, 211, 228, 232, 242, 252, 252, 269, 269, 278, 298, 302, 307, 307, 360, 369, 399, 399, 405, 412, 412, 431, 443, 459, 466, 466, 500, 526, 690, 690, 694, 694, 706, 755, 761, 761, 763, 769, 778, 822, 838, 838], "ζ = 1/4*": [38, 38, 56, 66, 66, 71, 83, 86, 89, 89, 100, 100, 109, 110, 110, 115, 118, 120, 130, 137, 139, 139, 160, 160, 169, 181, 181, 192, 200, 207, 211, 211, 217, 233, 250, 250, 265, 274, 279, 279, 295, 303, 309, 309, 362, 369, 383, 383, 394, 414, 414, 432, 437, 462, 470, 470, 505, 525, 690, 690, 694, 694, 709, 755, 763, 764, 766, 766, 781, 821, 836, 836], "ζ = 1/2": [58, 58, 58, 66, 66, 75, 78, 81, 81, 92, 92, 94, 108, 113, 115, 116, 116, 124, 124, 130, 130, 136, 160, 160, 164, 180, 180, 180, 203, 206, 207, 212, 212, 231, 249, 249, 268, 281, 291, 291, 294, 304, 309, 309, 369, 369, 369, 369, 379, 414, 414, 433, 434, 463, 474, 474, 508, 524, 690, 690, 694, 694, 712, 755, 758, 761, 770, 770, 783, 820, 834, 834]}}, "density_of_states": {"bin_width_cm-1": 50, "percent_of_modes": [1, 15, 14, 11, 7, 8, 5, 7, 6, 5, 2, 0, 0, 4, 4, 8, 3]}, "mean_frequency_cm-1": 331, "mean_frequency_by_element_cm-1": {"Ba": 100, "Zn": 186, "Ge": 294, "O": 429}, "debye_temperature_of_the_mean_frequency_K": 636, "widest_gap_cm-1": 164, "branch_groups": [{"branches": 34, "range_cm-1": [0, 234], "kinetic_energy_percent": {"Ba": 35, "O": 31, "Ge": 20, "Zn": 14}}, {"branches": 22, "range_cm-1": [242, 476], "kinetic_energy_percent": {"O": 80, "Ge": 14}}, {"branches": 2, "range_cm-1": [485, 526], "kinetic_energy_percent": {"O": 83, "Ge": 15}}, {"branches": 12, "range_cm-1": [690, 822], "kinetic_energy_percent": {"O": 85, "Ge": 14}}, {"branches": 2, "range_cm-1": [834, 847], "kinetic_energy_percent": {"O": 96}}], "zero_point_energy_meV_per_atom": 61.6, "vibrational_free_energy_meV_per_atom": {"50 K": 61, "100 K": 59, "200 K": 46, "298 K": 25, "600 K": -75, "1000 K": -264}, "vibrational_entropy_J_per_K_mol_atoms": {"50 K": 2.4, "100 K": 7.6, "200 K": 16.7, "298 K": 23.9, "600 K": 39.0, "1000 K": 51.2}, "isochoric_heat_capacity_J_per_K_mol_atoms": {"50 K": 4.8, "100 K": 10.2, "200 K": 16.3, "298 K": 19.5, "600 K": 23.2, "1000 K": 24.3}, "isochoric_specific_heat_at_298_K_J_per_g_K": 0.392, "mean_on_site_force_constant_N_per_m": {"Ba": 100, "Zn": 177, "Ge": 581, "O": 226}, "rms_displacement_along_one_axis_at_298_K_Å": {"Ba": 0.093, "Zn": 0.087, "Ge": 0.077, "O": 0.103}, "rms_displacement_along_one_axis_at_0_K_Å": {"Ba": 0.038, "Zn": 0.043, "Ge": 0.037, "O": 0.061}, "rms_displacement_by_axis_at_298_K_Å": {"Ba": {"c": 0.091, "perpendicular to c": 0.094}, "Zn": {"c": 0.098, "perpendicular to c": 0.081}, "Ge": {"c": 0.074, "perpendicular to c": 0.078}, "O": {"c": 0.093, "perpendicular to c": 0.108}}}, "structure": {"cell": {"a": 8.364, "c": 5.574}, "sites": [["Ba", "4e", 0.1652, 0.6652, 0.4924], ["Zn", "2a", 0, 0, 0], ["Ge", "4e", 0.3587, 0.8587, 0.0387], ["O", "2c", 0, 0.5, 0.8421], ["O", "4e", 0.3614, 0.8614, 0.7295], ["O", "8f", 0.0798, 0.183, 0.8134]], "relaxed_in": "r²SCAN", "starting_structure": "a calculated one from the Materials Project"}, "ground_state": {"method": "r²SCAN", "program": "dft", "energy_above_hull_meV_per_atom": 0, "magnetic_order": "none"}, "notes_on_the_results": {"notes": ["The zone's boundary is listed only where a wave doubles the cell. The softest mode there has 52% of its kinetic energy on Ba, 19% on O and 19% on Ge, and moves the atoms mostly along c."]}, "run_times": {"this_property": ["r²SCAN single point (24 atoms, 32 k-points): 24 s on 4 vCPUs (AMD EPYC).", "r²SCAN single point, 92 runs: from 8 s (24 atoms, 32 k-points) to 28 s (48 atoms, 16 k-points) on 16 vCPUs (AMD EPYC), summing to 27 min.", "r²SCAN DFPT permittivity and Born charges with their ground state (24 atoms, 24 k-points, further k-points of its own for the field's response): 23 s on 16 vCPUs (AMD EPYC).", "phonopy, phonon spectrum and thermal properties from given force constants (24 atoms): 5 s on 4 vCPUs (AMD EPYC).", "phonopy, phonon density of states from given force constants (24 atoms): 2 s on 4 vCPUs (AMD EPYC).", "phonopy, phonon dispersion from given force constants (24 atoms): 3 s on 4 vCPUs (AMD EPYC).", "Together these used 7.4 vCPU-hours."]}}